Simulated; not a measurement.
{"formula": "CaMgSiO4", "space_group": "Pnma", "property": "relaxed structure and ground state", "method": {"name": "r²SCANh", "program": "dft", "in_general": "The crystal is relaxed with density functional theory in a plane-wave PAW code, using r²SCANh, a hybrid of r²SCAN with a tenth of exact exchange, with spin. DFT starts from a learned potential's guess (PET-MAD or PET-OMat) where that lies near the starting structure, and from the starting structure too where the guess goes far. A few collinear magnetic orders are tried wherever a moment survives, and the relaxation keeps the starting symmetry unless such an order lowers it. All this is at 0 K, for perfectly ordered crystals, without zero-point energy, spin–orbit coupling, a Hubbard U or long-range dispersion forces. Here r²SCAN relaxes each crystal first and searches its magnetic orders. r²SCANh then relaxes it again on a coarser k-mesh, and its energy is corrected to the usual mesh by the change that r²SCAN shows between the two. That leaves an error of about 2 meV per atom in an insulator, and up to 20 in a metal. Where both functionals give a crystal no moments and a gap of over 0.15 eV, and r²SCAN shows that the coarser mesh displaces its structure, that is corrected in the same way."}, "structure": {"cell": {"a": 11.076, "b": 6.353, "c": 4.804}, "sites": [["Ca", "4c", 0.2237, 0.25, 0.4776], ["Mg", "4a", 0, 0, 0], ["Si", "4c", 0.4195, 0.25, 0.9108], ["O", "4c", 0.0518, 0.25, 0.7477], ["O", "4c", 0.4232, 0.25, 0.2467], ["O", "8d", 0.1467, 0.545, 0.2723]], "relaxed_in": "r²SCANh", "starting_structure": "a measured one from the Crystallography Open Database", "before_relaxation": {"space_group": "Pnma", "cell": {"a": 11.11, "b": 6.389, "c": 4.828}, "sites": [["Ca", "4c", 0.2232, 0.25, 0.4775], ["Mg", "4a", 0, 0, 0], ["Si", "4c", 0.4184, 0.25, 0.911], ["O", "4c", 0.051, 0.25, 0.746], ["O", "4c", 0.4223, 0.25, 0.2457], ["O", "8d", 0.1475, 0.5457, 0.2733]]}}, "values": {"volume_Å3_per_atom": 12.07, "density_g_per_cm3": 3.07, "formation_energy_eV_per_atom": -3.238, "band_gap_eV": 6.37, "least_direct_gap_eV": 6.37, "magnetic_order": "none"}, "measured": ["Measured at an unlisted temperature: a = 11.110 Å, b = 6.389 Å and c = 4.828 Å (Pilati et al., Acta Crystallographica B, 1995; COD 2101344). The relaxed volume is 1.4% smaller. In the measured cell, the relaxed fractional coordinates put every atom within 0.02 Å of its measured place."], "notes_on_the_results": {"notes": ["Relaxed CaMgSiO₄: space group Pnma, 28 atoms in the primitive cell, 12.07 Å³ per atom, 3.07 g/cm³", "Neighbours: Ca has 6 O at 2.28 to 2.47 Å [CaO₆ octahedron, angles 66 to 110°]. Mg has 6 O (2 at 2.08, 2 at 2.11 and 2 at 2.17 Å) [MgO₆ octahedron, angles 75 to 105°]. Si has 4 O (1 at 1.61, 2 at 1.64 and 1 at 1.65 Å) [SiO₄ tetrahedron, angles 102 to 116°]. O1 has 1 Si at 1.65 Å, 2 Mg at 2.08 Å and 1 Ca at 2.30 Å. O2 has 1 Si at 1.61 Å, 2 Mg at 2.17 Å and 1 Ca at 2.47 Å. O3 has 1 Si at 1.64 Å, 1 Mg at 2.11 Å and 2 Ca at 2.28 and 2.40 Å. The shortest Mg–Si distance is 2.69 Å, Ca–Si 3.01 Å, Mg–Mg 3.18 Å, Ca–Mg 3.45 Å and Si–Si 3.74 Å.", "Formation energy: −3.238 eV per atom, from fcc Ca (space group Fm-3m), hcp Mg (space group P6_3/mmc), Si (space group Fd-3m) and O₂ molecules.", "Magnetism: no moments.", "r²SCAN had relaxed the crystal to 12.14 Å³ per atom.", "Band gap (r²SCANh): 6.37 eV, direct, at Γ. On this structure r²SCAN's gap is 5.50 eV, and direct."]}, "run_times": {"this_calculation": ["r²SCAN single point (28 atoms, 24 k-points, spin-polarised): 3 s on one H100 GPU.", "r²SCAN single point, 2 runs (28 atoms): 12 s (18 k-points) and 42 s (120 k-points) on 4 vCPUs (Intel Xeon).", "r²SCAN single point (28 atoms, 120 k-points): 6 s on 16 vCPUs (AMD EPYC).", "r²SCAN relaxation (28 atoms, 24 k-points, 4 steps): 16 s on 4 vCPUs (Intel Xeon 6975P-C).", "r²SCANh relaxation (28 atoms, 18 k-points, 5 steps): 38 s on 16 vCPUs (AMD EPYC).", "r²SCAN single point with band energies (28 atoms, 24 k-points, bands at 67 k-points): 16 s on 16 vCPUs (AMD EPYC).", "r²SCAN single point with band energies (28 atoms, 24 k-points, bands at 11 k-points): 18 s on 4 vCPUs (Intel Xeon).", "r²SCANh single point with band energies (28 atoms, 18 k-points, bands at 1 k-point): 24 s on 16 vCPUs (AMD EPYC).", "Together these used 28 vCPU-minutes and 3 s of an H100."]}}